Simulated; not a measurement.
{"material": "amorphous SiO₂/largely crystalline HfO₂ with an oxide layer of 50% Nb and 50% Zr", "family": "dipole layers between amorphous silica and largely crystalline hafnia", "design": {"dopant": "Nb", "codopant": "Zr", "share": 50}, "added_cations_1e14_per_cm2": {"Nb": 3.63, "Zr": 3.63}, "method": "Learned potentials made this structure. NEP89 quenched the two films, and PET-MAD relaxed them, and then, with every mass set to 25 u, melted the middle of the stack at 5000 K, held it at 3200 K for 4.5 ps, cooled it to 1400 K in 9 ps and then to 100 K, and relaxed it. r²SCAN at 500 eV (PAW, Γ point, dipole correction) then relaxed it for up to 12 steps, towards 0.12 eV/Å. Atoms tagged 0 stayed where the potentials put them, and those tagged 2 moved as one body. The undoped stacks' and crystalline oxides' values were calculated beforehand in the DFT code, with the same PAW files. A threshold shift is the vacuum step of a blank, which is the same stack with a layer of HfO₂, less this stack's.", "check_against_measurements": "This method missed its check: for six elements, differences between mean shifts were 0.32 V off, where 0.25 was allowed and predicting no change gives 0.44. That supports a large change's direction, and not its size. The other quantities are unchecked. No measured shift was compared for Nb. No measured shift was compared for Zr.", "limits": "There is no silicon channel, gate metal or fixed charge, and the layer was put at the interface by hand. The potentials have no explicit long-range electrostatics. PET-MAD's energies favour large dipoles more than r²SCAN's do, so it probably exaggerates differences between layers. The slab's free faces can set its gap. The melt's height is fixed by an assumed volume for each oxide, which the added thickness mostly repeats.", "note": "This is one small glass. Its step scatters from glass to glass by 0.6 to 1.2 V, depending on the layer, so only the mean of many is a prediction. A state's shares are as the DFT code divides it among the atoms, and another division would give other shares.", "zero_of_the_shifts": "The blank only adds HfO₂ to HfO₂, which should shift nothing, yet its vacuum step lies 0.26 ± 0.05 V from that of the stack with no layer, for an unknown cause. So the zero of these shifts is unsure by about that much, and those from the blank were mostly more negative than the measured ones. This layer's mean shift is negative from the blank and positive from the stack with no layer, so the calculation doesn't show which way it moves a threshold.", "threshold_shift_of_all_cells_V": {"mean": -0.132, "standard_error": 0.067, "cells": 126, "mean_from_the_stack_with_no_layer": 0.133}, "r2SCAN": {"vacuum_step_hafnia_less_silica_eV": -0.6, "slab_gap_eV": 2.689, "highest_filled_state_shares": {"Si": 0.0, "O": 0.95, "Hf": 0.05, "Nb": 0.0, "Zr": 0.0}, "lowest_empty_state_shares": {"Si": 0.01, "O": 0.33, "Hf": 0.01, "Nb": 0.62, "Zr": 0.03}, "threshold_shift_V": -0.926, "largest_force_left_eV_per_angstrom": 0.085, "dopants": {"Nb": {"effective_coordination_number": 4.87, "oxygen_bond_angstrom": 1.949, "share_of_its_oxygens_on_Si": 0.17, "share_of_its_oxygens_on_Hf": 0.56}, "Zr": {"effective_coordination_number": 5.41, "oxygen_bond_angstrom": 2.097, "share_of_its_oxygens_on_Si": 0.18, "share_of_its_oxygens_on_Hf": 0.68}}, "Si_O_Si_bridges": 43, "oxygens_on_one_Si": 10, "O_O_bonds": 0}, "structure_from_the_learned_potentials": {"cell_angstrom": [10.5, 10.5, 30.0], "elements": "Si Si O O Si O Si O Si Si O O O O O O Si O O Si O O Si O O O O O Si O O O O Si O O Si Si O O Si O Si Si O O Si Si O O O O O O Si O O O O O O O Si O O Si O Si Si O O Si O O O Hf Hf O Hf Hf O Hf Hf O O O O O O Hf O O O O O O O O O Hf Hf O O O Hf Hf O O O Hf O O O O Hf O Hf O O Hf Hf O Hf Hf Hf Hf O O O O O Hf O Hf O O O O O Hf O O O Hf O O O Nb Zr O Nb O Zr Nb O O O Zr Zr O O O Nb O O O O O O O", "tags": "10101111000111100010000110110000000110011110001110101001110001100001000111221222111212212211122122212112111212222121112212112121112222112121112211111111111111111111111111", "positions_angstrom": [[0.389, 6.137, 14.108], [3.743, 7.962, 6.416], [9.272, 9.732, 13.436], [6.683, 7.696, 8.311], [10.187, 8.642, 12.566], [1.249, 7.732, 9.801], [7.719, 10.194, 13.028], [2.73, 5.63, 9.47], [7.82, 4.75, 7.469], [2.595, 2.684, 7.745], [5.491, 1.182, 6.582], [4.034, 2.371, 14.802], [4.411, 8.166, 12.08], [7.063, 0.444, 14.287], [5.95, 9.631, 10.409], [7.615, 5.301, 8.987], [2.109, 6.927, 8.725], [10.08, 1.79, 8.581], [6.265, 6.956, 10.707], [6.416, 6.373, 9.195], [4.412, 10.348, 8.544], [3.906, 3.559, 8.064], [4.159, 0.345, 7.008], [8.067, 0.748, 11.784], [6.958, 8.844, 12.565], [9.396, 4.462, 7.305], [2.952, 2.466, 12.496], [4.458, 1.263, 10.831], [6.806, 7.455, 6.699], [1.114, 6.364, 7.593], [6.284, 1.548, 9.078], [2.072, 2.208, 9.181], [2.573, 7.153, 5.563], [4.028, 4.717, 9.185], [5.128, 5.672, 8.532], [10.405, 4.622, 13.669], [0.004, 8.751, 9.602], [6.64, 1.864, 7.513], [7.368, 5.939, 6.443], [1.223, 9.057, 12.611], [9.136, 3.687, 13.348], [7.753, 4.058, 14.068], [9.283, 1.814, 11.876], [9.496, 8.738, 6.771], [3.752, 9.564, 6.116], [1.523, 3.654, 7.072], [2.929, 1.531, 13.861], [0.738, 1.293, 9.583], [4.336, 3.962, 10.598], [0.493, 5.216, 5.376], [4.96, 5.105, 14.467], [6.892, 3.44, 7.236], [0.018, 6.112, 15.71], [9.544, 8.254, 8.332], [1.056, 6.641, 6.001], [9.674, 8.71, 11.004], [0.784, 10.18, 9.38], [8.89, 3.4, 11.739], [3.296, 7.754, 7.98], [2.926, 1.389, 6.854], [8.011, 1.134, 7.116], [6.177, 2.65, 16.016], [4.293, 2.676, 11.591], [10.473, 7.84, 5.818], [5.292, 7.533, 6.083], [9.605, 1.288, 7.087], [10.063, 10.273, 6.706], [5.306, 0.438, 9.746], [0.107, 3.94, 6.368], [7.954, 8.522, 6.229], [10.096, 2.412, 5.979], [5.871, 8.376, 11.428], [2.663, 3.879, 20.159], [2.103, 2.437, 17.572], [1.922, 4.061, 22.807], [8.642, 0.56, 24.189], [4.946, 7.554, 20.393], [4.64, 7.565, 22.614], [3.395, 0.562, 24.199], [6.056, 2.311, 23.089], [7.27, 5.551, 16.637], [0.507, 7.86, 16.898], [6.655, 0.667, 16.29], [9.893, 4.064, 22.603], [6.617, 0.427, 18.571], [9.892, 0.562, 22.607], [4.691, 2.315, 24.565], [2.455, 4.1, 15.759], [4.641, 0.565, 22.611], [0.809, 5.812, 23.089], [4.556, 4.411, 17.064], [8.75, 2.303, 20.289], [8.775, 9.355, 19.921], [9.89, 7.563, 22.604], [1.921, 7.564, 22.809], [3.506, 8.151, 15.198], [9.939, 2.314, 24.563], [7.499, 9.313, 24.613], [7.499, 5.808, 24.618], [4.214, 9.08, 16.905], [6.056, 9.312, 23.091], [2.938, 7.65, 20.313], [8.537, 0.17, 16.715], [2.248, 2.312, 24.624], [7.702, 9.047, 18.16], [9.835, 0.615, 20.456], [0.84, 2.123, 20.962], [2.25, 9.312, 24.624], [2.074, 6.324, 17.247], [3.394, 7.562, 24.201], [7.171, 0.562, 22.797], [4.641, 4.069, 22.613], [1.921, 0.562, 22.811], [0.362, 9.406, 15.687], [0.808, 2.311, 23.092], [0.765, 0.601, 19.002], [3.007, 8.675, 13.352], [0.796, 6.057, 20.986], [9.94, 9.308, 24.563], [8.645, 7.558, 24.19], [9.835, 7.441, 20.501], [7.498, 2.309, 24.612], [5.265, 0.562, 19.994], [2.142, 9.303, 19.492], [0.807, 9.311, 23.092], [7.928, 4.048, 20.626], [7.171, 4.062, 22.799], [0.642, 9.342, 20.996], [4.736, 6.98, 16.964], [5.852, 9.346, 20.974], [7.168, 7.56, 22.805], [3.394, 4.061, 24.2], [9.94, 5.809, 24.56], [8.644, 4.059, 24.188], [5.883, 5.738, 21.085], [2.216, 9.074, 17.511], [4.691, 5.812, 24.575], [0.634, 4.521, 18.556], [2.248, 5.812, 24.62], [2.007, 5.848, 19.368], [10.091, 2.554, 16.24], [3.092, 0.596, 20.182], [4.693, 9.314, 24.57], [6.054, 5.809, 23.096], [1.977, 6.501, 14.015], [5.548, 2.882, 12.629], [5.94, 2.387, 20.962], [2.097, 2.086, 19.533], [10.194, 0.742, 15.342], [4.345, 9.259, 18.968], [3.85, 2.667, 16.799], [6.245, 9.199, 16.609], [0.658, 4.138, 16.666], [5.901, 3.574, 14.356], [4.451, 0.679, 16.716], [0.708, 7.641, 18.997], [9.55, 2.041, 13.544], [3.418, 5.974, 15.728], [4.718, 4.042, 20.353], [9.997, 7.171, 13.224], [4.289, 2.37, 18.87], [3.531, 0.052, 13.562], [6.054, 5.756, 17.827], [8.704, 5.817, 20.336], [4.155, 5.764, 19.328], [6.522, 7.414, 18.874], [0.154, 1.505, 11.09], [6.548, 4.271, 19.134], [1.515, 1.347, 14.592], [9.128, 7.931, 17.505]]}, "structure_after_r2SCAN": {"cell_angstrom": [10.5, 10.5, 30.0], "elements": "Si Si O O Si O Si O Si Si O O O O O O Si O O Si O O Si O O O O O Si O O O O Si O O Si Si O O Si O Si Si O O Si Si O O O O O O Si O O O O O O O Si O O Si O Si Si O O Si O O O Hf Hf O Hf Hf O Hf Hf O O O O O O Hf O O O O O O O O O Hf Hf O O O Hf Hf O O O Hf O O O O Hf O Hf O O Hf Hf O Hf Hf Hf Hf O O O O O Hf O Hf O O O O O Hf O O O Hf O O O Nb Zr O Nb O Zr Nb O O O Zr Zr O O O Nb O O O O O O O", "tags": "10101111000111100010000110110000000110011110001110101001110001100001000111221222111212212211122122212112111212222121112212112121112222112121112211111111111111111111111111", "positions_angstrom": [[0.633, 6.26, 14.034], [3.743, 7.962, 6.416], [9.391, 9.819, 13.414], [6.683, 7.696, 8.311], [10.317, 8.754, 12.538], [1.251, 7.732, 9.796], [7.844, 10.294, 13.016], [2.729, 5.627, 9.47], [7.82, 4.75, 7.469], [2.595, 2.684, 7.745], [5.491, 1.182, 6.582], [4.328, 2.502, 14.706], [4.509, 8.261, 12.054], [7.229, 0.612, 14.249], [6.047, 9.644, 10.353], [7.615, 5.301, 8.987], [2.109, 6.927, 8.725], [10.08, 1.79, 8.581], [6.334, 6.985, 10.71], [6.416, 6.373, 9.195], [4.412, 10.348, 8.544], [3.906, 3.559, 8.064], [4.159, 0.345, 7.008], [8.182, 0.851, 11.772], [7.047, 8.956, 12.553], [9.396, 4.462, 7.305], [3.115, 2.578, 12.483], [4.498, 1.256, 10.831], [6.806, 7.455, 6.699], [1.114, 6.364, 7.593], [6.284, 1.548, 9.078], [2.072, 2.208, 9.181], [2.573, 7.153, 5.563], [4.028, 4.717, 9.185], [5.128, 5.672, 8.532], [10.662, 4.743, 13.569], [0.022, 8.764, 9.584], [6.64, 1.864, 7.513], [7.368, 5.939, 6.443], [1.342, 9.21, 12.528], [9.395, 3.81, 13.25], [7.997, 4.186, 13.928], [9.427, 1.874, 11.857], [9.496, 8.738, 6.771], [3.752, 9.564, 6.116], [1.523, 3.654, 7.072], [3.156, 1.668, 13.851], [0.764, 1.273, 9.552], [4.411, 3.981, 10.567], [0.493, 5.216, 5.376], [5.242, 5.217, 14.3], [6.892, 3.44, 7.236], [0.352, 6.22, 15.647], [9.544, 8.254, 8.332], [1.056, 6.641, 6.001], [9.727, 8.779, 10.999], [0.818, 10.17, 9.298], [9.138, 3.472, 11.653], [3.296, 7.754, 7.98], [2.926, 1.389, 6.854], [8.011, 1.134, 7.116], [6.447, 2.87, 15.908], [4.436, 2.701, 11.552], [10.473, 7.84, 5.818], [5.292, 7.533, 6.083], [9.605, 1.288, 7.087], [10.063, 10.273, 6.706], [5.326, 0.427, 9.738], [0.107, 3.94, 6.368], [7.954, 8.522, 6.229], [10.096, 2.412, 5.979], [5.979, 8.428, 11.42], [3.085, 4.105, 20.037], [2.45, 2.625, 17.46], [2.34, 4.311, 22.669], [9.06, 0.81, 24.051], [5.336, 7.788, 20.258], [5.059, 7.816, 22.475], [3.813, 0.812, 24.06], [6.474, 2.562, 22.95], [7.662, 5.812, 16.495], [0.894, 8.033, 16.775], [6.952, 0.897, 16.276], [10.311, 4.314, 22.464], [6.994, 0.662, 18.467], [10.31, 0.813, 22.468], [5.109, 2.565, 24.427], [2.819, 4.276, 15.672], [5.059, 0.816, 22.472], [1.227, 6.062, 22.95], [4.925, 4.639, 16.96], [9.166, 2.554, 20.151], [9.182, 9.595, 19.787], [10.308, 7.813, 22.465], [2.34, 7.814, 22.67], [3.77, 8.282, 15.113], [10.358, 2.565, 24.424], [7.918, 9.563, 24.474], [7.917, 6.058, 24.479], [4.567, 9.264, 16.773], [6.474, 9.562, 22.952], [3.334, 7.876, 20.193], [8.87, 0.346, 16.611], [2.667, 2.562, 24.486], [8.089, 9.254, 18.046], [10.246, 0.858, 20.323], [1.255, 2.354, 20.827], [2.668, 9.563, 24.485], [2.462, 6.519, 17.138], [3.812, 7.812, 24.062], [7.589, 0.812, 22.659], [5.059, 4.32, 22.475], [2.339, 0.812, 22.672], [0.71, 9.556, 15.531], [1.226, 2.562, 22.954], [1.169, 0.821, 18.875], [3.115, 8.796, 13.314], [1.202, 6.299, 20.853], [10.358, 9.558, 24.425], [9.063, 7.808, 24.051], [10.243, 7.69, 20.373], [7.916, 2.56, 24.473], [5.644, 0.791, 19.898], [2.535, 9.526, 19.355], [1.226, 9.561, 22.953], [8.342, 4.298, 20.492], [7.59, 4.312, 22.66], [1.052, 9.579, 20.858], [5.12, 7.179, 16.814], [6.26, 9.579, 20.831], [7.586, 7.81, 22.667], [3.812, 4.312, 24.061], [10.358, 6.059, 24.422], [9.062, 4.309, 24.049], [6.302, 5.972, 20.943], [2.575, 9.282, 17.377], [5.109, 6.063, 24.436], [1.032, 4.706, 18.471], [2.666, 6.063, 24.481], [2.406, 6.067, 19.247], [10.366, 2.719, 16.209], [3.498, 0.813, 20.058], [5.111, 9.565, 24.431], [6.472, 6.06, 22.958], [2.205, 6.677, 13.898], [5.76, 2.926, 12.489], [6.333, 2.62, 20.819], [2.509, 2.313, 19.406], [10.464, 0.904, 15.297], [4.722, 9.462, 18.83], [4.209, 2.906, 16.692], [6.598, 9.411, 16.529], [1.005, 4.258, 16.602], [6.152, 3.676, 14.19], [4.798, 0.872, 16.633], [1.111, 7.856, 18.868], [9.758, 2.153, 13.503], [3.779, 6.156, 15.619], [5.132, 4.293, 20.231], [10.181, 7.279, 13.2], [4.66, 2.596, 18.722], [3.681, 0.164, 13.561], [6.456, 5.978, 17.692], [9.119, 6.06, 20.193], [4.555, 6.002, 19.2], [6.913, 7.63, 18.743], [0.265, 1.456, 11.08], [6.947, 4.505, 18.994], [1.769, 1.583, 14.625], [9.527, 8.151, 17.402]]}, "run_times": ["melt and quench of 2 cells with the learned potential PET-MAD, 64 runs (170 atoms): 2,002 to 7,638 s each on 4 vCPUs (AMD EPYC, Intel Xeon).", "r²SCAN relaxation, 128 runs (170 atoms): 120 to 1,322 s each on 16 vCPUs (AMD EPYC, Intel Xeon).", "HSE06 single point, 4 runs (170 atoms): 693 to 792 s each on 16 vCPUs (AMD EPYC)."]}